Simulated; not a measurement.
{"formula": "Y3Ag3Bi4", "space_group": "I-43d", "property": "effective masses", "method": {"name": "r²SCAN+rVV10 without spin–orbit coupling or phonons, as the bare bands' conductivity masses, averaged over each edge's carriers at 300 K", "program": "The DFT code and BoltzTraP2 26.3.1", "known_error": "Without spin–orbit coupling, masses in compounds of Tl, Pb, Bi, Po or At can be far off, and in our tests on two lead chalcogenides were about four times the measured ones or more."}, "notes": ["The distance to the next band is the least at one k-point, among the states within 0.1 eV of the edge.", "Spin–orbit coupling on its heavy atoms can change the masses markedly.", "Coordinates of k are in the reciprocal axes of the conventional cell.", "The remaining notes are on the crystal's structure and ground state.", "With spin–orbit coupling a gap in r²SCAN+rVV10 is usually too narrow, so it needn't be nearer the real one than the gap without."], "caution": "The crystal's structure or ground state is in some doubt; see the notes after the results.", "values": {"electron_mass_mₑ": 0.35, "electron_density_of_states_mass_mₑ": 0.63, "effective_density_of_conduction_states_at_300_K_per_cm3": 1.3e+19, "conduction_bottom_at": "Γ", "distance_to_the_next_conduction_band_eV": 0.0, "hole_mass_mₑ": 0.82, "hole_density_of_states_mass_mₑ": 4.3, "effective_density_of_valence_states_at_300_K_per_cm3": 2.2e+20, "valence_top_at": "near k = (0.28, 0.28, 0)", "distance_to_the_next_valence_band_eV": 0.0}, "structure": {"cell": {"a": 10.082}, "sites": [["Y", "12a", 0.375, 0, 0.25], ["Ag", "12b", 0.875, 0, 0.25], ["Bi", "16c", 0.0877, 0.0877, 0.0877]], "relaxed_in": "r²SCAN+rVV10", "starting_structure": "a calculated one from the Alexandria database"}, "ground_state": {"method": "r²SCAN+rVV10", "program": "dft", "energy_above_hull_meV_per_atom": 123, "magnetic_order": "none"}, "notes_on_the_results": {"notes": ["Two bands meet at the conduction bottom, to within 5 meV.", "The remaining notes are on the crystal's structure and ground state.", "The ground state's band edges weren't searched for again with spin–orbit coupling, so its gap with that may be too wide.", "At its size, the gap in r²SCAN+rVV10 is typically 20 to 40% too narrow, by our tests, and can be under half the real one."]}, "run_times": {"this_property": ["r²SCAN+rVV10 single point with band energies, 6 runs (20 atoms, 4×4×4 k-mesh): from 11 s (bands at 10 k-points) to 2.9 min (bands at 320 k-points) on 16 vCPUs (AMD EPYC), summing to 9.8 min.", "BoltzTraP2, band interpolation and Boltzmann transport (20 atoms, 7 bands, 492 irreducible k-points): 7 s on 4 vCPUs (Intel Xeon).", "Together these used 2.6 vCPU-hours."]}}